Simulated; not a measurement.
{"formula": "Ba6Pd3O", "space_group": "Cmc2_1", "property": "band gap", "method": {"name": "HSE06, without phonons or spin–orbit coupling", "program": "dft", "known_error": "In our tests HSE06 left no gap in two magnets that are measured to have one of about 1 eV or more."}, "notes": ["The calculation keeps the crystal's symmetry, so it could miss a gap that needs orbitals or charges to order, or atoms to pair."], "caution": "The crystal's structure or ground state is in some doubt; see the notes after the results.", "structure": {"cell": {"a": 12.457, "b": 15.743, "c": 7.571}, "sites": [["Ba", "4a", 0, 0.0506, 0], ["Ba", "4a", 0, 0.2143, 0.4591], ["Ba", "8b", 0.1544, 0.2676, 0.9713], ["Ba", "8b", 0.1636, 0.4779, 0.4622], ["Pd", "4a", 0, 0.3903, 0.7384], ["Pd", "8b", 0.1767, 0.1051, 0.6886], ["O", "4a", 0, 0.197, 0.1271]], "relaxed_in": "r²SCAN", "starting_structure": "a calculated one from the Alexandria database"}, "values": {"band_gap_eV": 0.0}, "ground_state": {"method": "r²SCAN", "program": "dft", "energy_above_hull_meV_per_atom": 58, "band_gap_eV": 0.0, "magnetic_order": "ferromagnetic", "kind_of_order_is_decided_in_this_method": false}, "notes_on_the_results": {"notes": ["Neither spin has a gap at the Fermi level in HSE06.", "The remaining notes are on the crystal's structure and ground state.", "The magnetic order is undecided, since a rougher run with opposed spins, which are slight within the atomic spheres, ended near or below parallel spins and wasn't followed up. DFT often gives a metal weak moments that the real one lacks, so this one's may not be real."]}, "run_times": {"this_property": ["HSE06 single point with band energies (20 atoms, 16 k-points, bands at 6 k-points, spin-polarised): 17 min on 32 vCPUs (AMD EPYC).", "PBEsol+U single point (20 atoms, 4 k-points, spin-polarised): 11 s on 4 vCPUs (Intel Xeon 6975P-C).", "HSE06 single point (20 atoms, 16 k-points, spin-polarised): 11 min on 32 vCPUs (AMD EPYC).", "Together these used 15 vCPU-hours."]}}